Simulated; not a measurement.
{"material": "amorphous Al₇₄La₁₇Si₉ oxide", "family": "amorphous high-κ oxides", "design": {"base": "Al", "second": "La", "second_percent": 17, "third": "Si", "third_percent": 9, "fourth": null, "fourth_percent": 0, "nitrogen": 0}, "nominal_atomic_percent": {"Al": 29.08, "La": 6.68, "O": 60.71, "Si": 3.54}, "method": "One cell of this glass, which learned potentials quenched from the melt and DFT then relaxed. One cell's values scatter about the glass's. Springs kept the hot anions from pairing. So fast a quench leaves more disorder than a real glass has, and the composition may really crystallise or unmix. VASP then calculated the cells in r²SCAN+rVV10 at one k-point, without spin. A cell counts as relaxed if no force is over 0.15 eV/Å. A learned potential proposes how the ions follow a strain or a field, and directions in which it slides are pinned. That can leave one cell's modulus a fifth too high. The moduli are Voigt's averages, an upper bound. Neighbours are counted within 1.32 times the cation's usual distance to its three nearest anions, and their means are over the cations. The mean bond length averages each kind of bond's median. The formation energy is from the elements' crystals and molecules, whose runs had their own cutoff and k-meshes, with no correction. ε∞ and the Born charges are plain r²SCAN's. The spectrum is VASP's r²SCAN+U, with a U of 3 eV on La's 4f shell, in Dudarev's form. It is of independent electrons on a 2×2×2 mesh, with the empty bands raised by HSE06's shift from r²SCAN+U's levels. Tauc's line is fitted where α is 30,000 to 200,000 per cm, and no gap is given where it ends well below the cells' lowest transitions. The index is at 633 nm, from ε∞ in a finite field, with that spectrum's dispersion.", "check_against_measurements": {"summary": "Against measurements on dense films and bulk glasses of oxides and oxynitrides, this method's mean error, and its root-mean-square error in a change, were: density 1% low and 5% (45 cases); Young's modulus 18% low and 21% (29 cases); index 1% high and 3% (34 cases); dielectric constant κ 3% low and 37% (76 cases); Tauc gap 13% low and 23% (31 cases, and 1 with no value). Over amorphous materials of all sorts, they were 1% high and 2% for 50 bond lengths, and 1% high and 13% for 53 coordination numbers. No formation energy or thermal conductivity was compared. Those cases had no U on La, so the Tauc gap and the index with it haven't been compared with measurements.", "properties": {"density": {"bar": "met", "least_change_taken_as_resolved": "12%"}, "Young's modulus": {"bar": "missed, with an error in a change of 21% (23% among films), against a bar of 11% and 64% for predicting no change", "least_change_taken_as_resolved": "26%"}, "refractive index": {"bar": "missed, with an error in a change of 4.1% among films, against a bar of 3.5% and 19% for predicting no change", "least_change_taken_as_resolved": "7%"}, "dielectric constant κ": {"bar": "missed, with an error in a change of 37% (45% among films), against a bar of 15% and 90% for predicting no change", "least_change_taken_as_resolved": "57%"}, "Tauc gap": {"bar": "missed, with an error in a change of 23%, against a bar of 9% and 39% for predicting no change", "least_change_taken_as_resolved": "26%"}, "mean bond length": {"bar": "missed, with an error in a change of 2.7% among films, against a bar of 2% and 22% for predicting no change", "least_change_taken_as_resolved": "4%"}, "mean coordination number": {"bar": "missed, with an error in a change of 13% (15% among films), against a bar of 10% and 69% for predicting no change", "least_change_taken_as_resolved": "17%"}}}, "atoms_in_the_cell": {"Al": 29, "La": 7, "O": 60, "Si": 3}, "density_g_per_cm3": 3.782, "youngs_modulus_gpa": 124.29, "mean_coordination": 4.872, "mean_bond_length_angstrom": 1.995, "formation_energy_ev_per_atom": -3.325, "static_dielectric_constant": 9.747, "refractive_index": 1.734, "tauc_gap_ev": 5.897, "bulk_modulus_gpa": 105.72, "shear_modulus_gpa": 47.655, "electronic_dielectric_constant": 2.955, "hse06_gap_between_levels_at_gamma_ev": 5.411, "failures": [], "structure_from_the_learned_potential": {"cubic_cell_side_angstrom": 10.742, "positions_angstrom": {"Al": [[9.916, 9.162, 9.412], [6.704, 3.185, 8.278], [4.158, 3.842, 6.617], [9.348, 0.576, 4.266], [1.898, 5.215, 8.953], [3.081, 6.725, 0.864], [5.799, 6.038, 2.284], [1.935, 7.171, 3.466], [9.359, 8.569, 5.081], [10.162, 6.716, 10.45], [0.021, 5.525, 5.263], [1.142, 9.228, 1.303], [5.262, 1.058, 6.292], [0.713, 1.554, 2.262], [5.083, 8.419, 3.883], [1.356, 2.962, 6.902], [0.051, 4.458, 0.869], [9.175, 2.918, 6.472], [0.55, 7.871, 7.38], [6.663, 9.191, 6.573], [4.429, 8.956, 1.27], [9.066, 6.164, 2.688], [5.062, 0.878, 2.968], [7.96, 0.581, 8.116], [5.084, 3.259, 1.054], [2.976, 9.916, 7.95], [10.658, 0.212, 6.914], [7.767, 4.58, 0.216], [4.732, 5.154, 9.497]], "La": [[3.579, 7.036, 6.468], [7.81, 6.411, 8.051], [7.282, 0.534, 0.458], [2.511, 10.579, 4.826], [8.041, 3.134, 3.031], [2.493, 1.884, 10.347], [2.808, 3.87, 3.517]], "O": [[8.059, 3.853, 7.39], [10.356, 10.201, 5.31], [9.961, 7.473, 8.725], [8.781, 2.03, 5.037], [2.417, 0.064, 9.289], [7.491, 5.614, 1.9], [1.705, 3.462, 8.551], [1.574, 6.445, 7.722], [1.214, 0.253, 1.196], [6.412, 8.659, 2.674], [5.557, 6.8, 9.596], [4.72, 7.179, 1.472], [8.161, 8.396, 6.317], [5.411, 2.692, 7.089], [3.961, 8.539, 8.472], [8.272, 9.943, 4.099], [1.026, 8.604, 2.968], [3.131, 5.842, 10.13], [2.742, 8.504, 0.811], [6.544, 8.711, 8.275], [3.872, 0.212, 6.876], [8.522, 6.023, 10.217], [6.812, 0.229, 6.771], [10.741, 8.495, 0.097], [0.538, 5.326, 10.117], [10.288, 6.116, 1.46], [6.074, 6.27, 6.503], [1.111, 3.149, 1.446], [3.375, 7.922, 4.177], [1.785, 1.67, 3.638], [7.071, 1.697, 9.091], [9.223, 3.703, 0.809], [2.701, 3.302, 5.893], [5.767, 6.646, 3.943], [8.499, 9.576, 1.397], [5.332, 8.965, 5.509], [9.405, 1.354, 7.44], [4.241, 1.867, 1.726], [6.517, 4.535, 9.397], [8.845, 7.746, 3.442], [7.111, 4.466, 4.658], [4.86, 4.557, 2.213], [6.751, 1.067, 2.637], [9.807, 1.309, 2.757], [8.577, 10.254, 9.372], [2.034, 8.914, 6.728], [4.294, 3.536, 10.277], [10.67, 3.947, 6.275], [1.215, 1.253, 6.602], [1.647, 5.864, 4.692], [4.338, 9.962, 2.752], [3.94, 4.994, 7.899], [10.427, 7.257, 5.858], [6.803, 3.148, 0.868], [4.71, 1.268, 4.627], [4.53, 4.787, 5.168], [2.275, 5.986, 2.191], [5.389, 9.406, 10.599], [9.705, 5.11, 3.922], [0.048, 9.604, 7.972]], "Si": [[7.962, 9.032, 2.774], [6.014, 5.494, 5.099], [5.342, 8.37, 9.296]]}}, "structure_relaxed_by_dft": {"cubic_cell_side_angstrom": 10.711, "positions_angstrom": {"Al": [[9.916, 9.099, 9.375], [6.7, 3.165, 8.294], [4.134, 3.815, 6.621], [9.221, 0.582, 4.211], [1.934, 5.159, 8.884], [3.065, 6.712, 0.862], [5.816, 6.045, 2.298], [1.928, 7.111, 3.455], [9.309, 8.532, 5.024], [10.163, 6.649, 10.39], [0.025, 5.477, 5.259], [1.132, 9.16, 1.312], [5.246, 1.057, 6.282], [0.682, 1.541, 2.263], [5.058, 8.42, 3.867], [1.353, 2.899, 6.87], [0.039, 4.362, 0.781], [9.137, 2.891, 6.485], [0.515, 7.816, 7.318], [6.633, 9.165, 6.541], [4.499, 8.916, 1.274], [9.089, 6.171, 2.672], [5.099, 0.873, 2.923], [7.901, 0.535, 8.163], [5.074, 3.247, 1.099], [2.933, 9.89, 7.91], [10.577, 0.181, 6.844], [7.743, 4.574, 0.195], [4.707, 5.166, 9.486]], "La": [[3.522, 7.017, 6.44], [7.761, 6.409, 8.038], [8.111, 1.024, 0.607], [2.531, 10.549, 4.8], [7.885, 3.264, 3.164], [2.521, 1.825, 10.316], [2.839, 3.817, 3.501]], "O": [[8.049, 3.849, 7.411], [10.26, 10.175, 5.223], [9.942, 7.407, 8.686], [8.719, 2.043, 5.018], [2.27, 0.02, 9.237], [7.513, 5.596, 1.926], [1.723, 3.385, 8.522], [1.535, 6.388, 7.661], [1.112, 0.221, 1.198], [6.355, 8.597, 2.583], [5.548, 6.788, 9.52], [4.715, 7.109, 1.445], [8.122, 8.355, 6.268], [5.401, 2.684, 7.108], [3.957, 8.529, 8.38], [8.132, 9.93, 4.066], [0.974, 8.513, 2.964], [3.102, 5.867, 10.081], [2.753, 8.485, 0.867], [6.558, 8.721, 8.251], [3.829, 0.256, 6.867], [8.501, 6.009, 10.201], [6.776, 0.235, 6.79], [0.033, 8.405, 0.083], [0.542, 5.248, 10.028], [10.269, 5.996, 1.421], [5.967, 6.354, 6.541], [1.092, 3.086, 1.409], [3.363, 7.885, 4.145], [1.71, 1.656, 3.654], [7.111, 1.716, 9.149], [9.192, 3.554, 0.652], [2.703, 3.252, 5.865], [5.769, 6.661, 3.957], [8.528, 9.595, 1.392], [5.296, 9.006, 5.474], [9.336, 1.319, 7.417], [4.165, 1.921, 1.81], [6.485, 4.529, 9.384], [8.797, 7.748, 3.393], [7.14, 4.555, 4.827], [4.945, 4.514, 2.321], [6.773, 1.123, 2.55], [9.697, 1.344, 2.69], [8.649, 10.27, 9.414], [2.002, 8.89, 6.679], [4.265, 3.573, 10.312], [10.64, 3.897, 6.257], [1.182, 1.202, 6.548], [1.651, 5.819, 4.689], [4.341, 9.941, 2.761], [3.865, 4.954, 7.906], [10.371, 7.212, 5.801], [6.789, 3.205, 0.905], [4.759, 1.286, 4.6], [4.523, 4.782, 5.19], [2.292, 5.927, 2.187], [5.317, 9.371, 10.532], [9.677, 5.085, 3.904], [10.686, 9.52, 7.867]], "Si": [[7.895, 9.031, 2.714], [5.971, 5.552, 5.15], [5.325, 8.374, 9.248]]}}, "run_times": ["melt and quench on the learned potential PET-MAD-S 1.6 (with VASP's single points, to correct its pressure), 6 runs (97 to 99 atoms): 4,643 to 8,400 s each on 4 vCPUs (AMD EPYC, Intel Xeon).", "r²SCAN+rVV10 relaxation in VASP, 6 runs (97 to 99 atoms): 229 to 1,163 s each on 16 vCPUs (AMD EPYC, Intel Xeon).", "r²SCAN response to a field in VASP, 4 runs (97 to 99 atoms): 953 to 1,841 s each on 16 vCPUs (AMD EPYC, Intel Xeon).", "r²SCAN+rVV10 force constants in VASP, 4 runs (97 to 99 atoms): 716 to 1,268 s each on 16 vCPUs (AMD EPYC).", "r²SCAN+rVV10 elastic constants in VASP, 6 runs (97 to 99 atoms): 774 to 1,367 s each on 16 vCPUs (AMD EPYC, Intel Xeon).", "HSE06 levels in VASP, 4 runs (97 to 99 atoms): 161 to 210 s each on 16 vCPUs (AMD EPYC, Intel Xeon).", "r²SCAN+U levels in VASP, 4 runs (97 to 99 atoms): 141 to 216 s each on 4 vCPUs (AMD EPYC).", "r²SCAN+U optical spectrum in VASP, 4 runs (97 to 99 atoms): 514 to 539 s each on 16 vCPUs (AMD EPYC, Intel Xeon)."]}